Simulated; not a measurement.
{"formula": "SrLaCoO4", "space_group": "I4mm", "property": "band gap under pressure", "method": {"name": "r²SCAN+U (U = 2.3 eV on Co), from cells of slightly less and more volume with the shape and atoms relaxed, at 0 K", "program": "dft", "known_error": "In our tests of r²SCAN on nine mostly stiff crystals without moments, the gap's dE/d ln V was on average 1.0 eV from the measured one and its dE/dP 7 meV per GPa, though a soft crystal's error per GPa can be many times that."}, "notes": ["The remaining notes are on the crystal's structure and ground state.", "In a compound of low-spin Fe, Co or Ni without moments, the gap in r²SCAN+U can be too wide as well as too narrow."], "caution": "Some of these results are doubtful; see the notes after them.", "values": {"gap_slope_with_pressure_meV_per_GPa": -2.3, "gap_slope_with_log_volume_eV": 0.38, "least_direct_gap_slope_with_log_volume_eV": -2.91, "hydrostatic_bulk_modulus_GPa": 162}, "structure": {"cell": {"a": 3.801, "c": 12.308}, "sites": [["Sr", "2a", 0, 0, 0], ["La", "2a", 0, 0, 0.2796], ["Co", "2a", 0, 0, 0.6351], ["O", "2a", 0, 0, 0.4755], ["O", "2a", 0, 0, 0.7988], ["O", "4b", 0, 0.5, 0.1454]], "relaxed_in": "r²SCAN+U (U = 2.3 eV on Co)", "starting_structure": "a calculated one from the Materials Project"}, "ground_state": {"method": "r²SCAN+U", "program": "dft", "energy_above_hull_meV_per_atom": 6, "band_gap_eV": 1.45, "magnetic_order": "none"}, "notes_on_the_results": {"notes": ["With 2% less and more volume (steps of 0.02 in ln V), and the shape and atoms relaxed, the pressure changes by +3.39 and −3.09 GPa, which is a bulk modulus of 162 GPa. Each 1% of volume changes a by 0.33% and c by 0.34%.", "The r²SCAN+U gap changes by −9 meV when squeezed and by +6 meV when stretched, so dE/d ln V is 0.38 eV and dE/dP is −2.3 meV per GPa.", "The least direct gap changes by +57 meV when squeezed and by −59 meV when stretched, so its dE/d ln V is −2.91 eV and its dE/dP is 18.0 meV per GPa.", "A slope of under 1 eV in the volume is within the method's error, so even its sign is unsure.", "The remaining notes are on the crystal's structure and ground state.", "The crystal's relaxation began in space group Aea2 with 14 atoms in the primitive cell, and ended within 0.03 Å of the higher symmetry of space group I4mm.", "The crystal lies 6 meV per atom above another structure of this formula, one from our own calculations in space group C2/m."]}, "run_times": {"this_property": ["r²SCAN+U relaxation in a fixed cell, 7 runs (14 atoms, 216 k-points): from 23 s (3 steps) to 51 s (5 steps) on 16 vCPUs, summing to 3.7 min.", "r²SCAN+U single point, 3 runs (7 atoms): from 9 s (400 k-points) to 17 s (484 k-points) on 4 vCPUs (AMD EPYC), summing to 42 s.", "r²SCAN+U single point with band energies, 3 runs (7 atoms): from 11 s (400 k-points, bands at 50 k-points) to 22 s (484 k-points, bands at 106 k-points) on 4 vCPUs (AMD EPYC), summing to 53 s.", "Together these used 65 vCPU-minutes."]}}